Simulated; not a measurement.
{"formula": "Sr6CaZr(BO3)6", "space_group": "R-3", "property": "point defect", "of": {"defect": "Ho on Ca's site"}, "method": {"name": "r²SCAN supercell at one k-point, searched from several starting structures in PBEsol, relaxed in VASP, given its energies by single points in our DFT code, corrected for its size, and set against HSE06's band edges, with the 4f electrons of Ho held in the core, as many as Ho³⁺ has", "program": "VASP 6.6.1 for the supercells' structures, with our DFT code for their energies, our DFT code for the band edges and the permittivity, and pydefect 0.10.1 for the correction", "known_error": "This sort of defect wasn't checked systematically, but donors' levels deeper than 0.1 eV were 0.4 eV from measured ones on average, and anion vacancies' 0.6 eV; any level at which the 4f shell of Ho gains or loses an electron is missing, and so is any charge that needs one; formation energies were 0.5 eV off for Schottky and Frenkel pairs, nearly all in halides, and a like calculation of neutral oxygen vacancies was 0.8 eV off. All those tests but the oxygen vacancies' had VASP's energies for the supercells, and not our DFT code's. The cells weren't relaxed again in our DFT code, which would usually change the energies only slightly. A capture's relaxation and emission peak are more sensitive to that."}, "notes": ["Charges from +1 to −1 were calculated, in a supercell of 128 atoms whose images lie 12.3 Å apart. There, at one mean-value k-point, away from Γ, VASP relaxed nine defect structures with PBEsol, and then, with r²SCAN, the best at each charge that the defect held. A relaxation stops, often at its first step in the second functional, once it is predicted to gain under 4 meV more in the first or 8 meV in the second, and that gain is counted. One that runs out of steps may have up to 50 meV left. The size correction (after Kumagai and Oba) uses a static permittivity of 11.7 to 12.0 by axis.", "The remaining notes are on the crystal's structure and ground state.", "The gap in r²SCAN is typically 20 to 30% too narrow, by our tests."], "caution": "Some of these results are doubtful; see the notes after them.", "values": {"host_band_gap_eV": 6.08, "stable_charges": [1, 0], "further_charges_may_be_stable": true, "transition_levels": [{"charges": "+1/0", "above_valence_band_eV": 4.56, "below_conduction_band_eV": 1.52, "kind": "electron localised at the defect"}], "formation_energy_with_fermi_level_at_valence_band_top_eV": {"+1": -3.8, "0": 0.76}, "formation_energy_with_fermi_level_in_mid_gap_eV": -0.76, "growth_for_these_energies": {"favours_the_defect": "most", "chemical_potentials_from_elements_at_0_K_eV": {"Ho": -3.7, "Ca": -2.73}, "in_equilibrium_with": ["solid Sr₃(BO₃)₂ from the Materials Project", "solid Sr₂Zr₇O₁₆ from the Materials Project", "solid SrZr(BO₃)₂ from OQMD", "solid ZrB₂ from the Materials Project", "solid HoBO₃ from the Materials Project"]}, "unpaired_electrons_outside_4f_shells": {"+1": 0, "0": 1}, "capture_of_a_carrier": {"charge_before": 0, "captures": "hole", "zero_phonon_line_eV": 4.56, "relaxation_energy_eV": 1.27, "mean_phonon_energy_meV": 81, "huang_rhys_factor": 15.6, "classical_barrier_to_nonradiative_capture_eV": 2.14, "emission_peak_if_radiative_eV": 3.29, "emission_width_at_300_K_eV": 0.79}}, "structure": {"cell": {"a": 12.298, "c": 9.349}, "sites": [["Sr", "18f", 0.0365, 0.4664, 0.3133], ["Ca", "3a", 0, 0, 0], ["Zr", "3b", 0, 0, 0.5], ["B", "18f", 0.0598, 0.1968, 0.2371], ["O", "18f", 0.006, 0.264, 0.1906], ["O", "18f", 0.0353, 0.8673, 0.1531], ["O", "18f", 0.0449, 0.1601, 0.3819]], "relaxed_in": "r²SCAN", "starting_structure": "a calculated one from the Materials Cloud three-dimensional crystals database, as copied in the data set Massive Atomic Diversity"}, "ground_state": {"method": "r²SCAN", "program": "our DFT code", "energy_above_hull_meV_per_atom": 0, "magnetic_order": "none"}, "notes_on_the_results": {"notes": ["Aligned by the mean electrostatic potential, HSE06's valence-band top lies 0.84 eV below r²SCAN's, and its conduction-band bottom 0.39 eV above r²SCAN's, whose gap is 4.85 eV with the supercell's settings. Unless it is said below, a deep level stays put while those edges move, so its depth changes by that edge's shift.", "The formation energies and levels are from single points in our DFT code with r²SCAN, at the same k-point, on the structures that VASP relaxed: the perfect cell's and the defect's at a charge of +1, and also as the trapped electron distorts it. The elements' energies are our DFT code's too, as the chemical potentials are. The structures, the spins, the orbitals that decide which states count and the relaxation that follows a capture are VASP's. So are r²SCAN's own gap and band edges above, and the energy by which the perfect crystal traps a carrier, which therefore compares only roughly with the energies here. Our DFT code holds the 4f electrons of Ho in the core too, with an f projector that was set by agreement with VASP.", "At the level (+1/0) the electron is localised on a single Zr (one with 6 O neighbours). Its energy is taken from the orbital that it fills, in the distorted cell with that orbital empty, since r²SCAN would spread it out, and moves with the conduction-band bottom from r²SCAN to HSE06. It isn't known whether the defect can turn negative, since no starting structure put a second electron into the first one's distortion.", "At a charge of +1, it has 6 O at 2.26 Å, where Ca had 6 O at 2.37 Å. At a charge of 0 the defect has the localised electron. 87% of its orbital is on one Zr. The Zr's 6 bonds to O, of 2.06 to 2.09 Å, lengthen by 0.10 Å.", "At a charge of 0 the defect can capture a hole from the valence-band top, which frees 4.56 eV. The atoms then move, by 2.7 amu^½ Å in mass-weighted distance, and give 1.27 eV to phonons, so the emission peaks at 3.29 eV. Of that relaxation, 0.37 eV is the correction for the cell's size, mostly for the ions' polarisation beyond it. The motion and its forces are only those within the cell. By the forces that set off that motion, the phonons' mean energy is 81 meV, and so the Huang–Rhys factor is 16. That makes the band 0.76 eV wide at half its height in the cold, and 0.79 eV at 300 K. The two states' parabolas cross 2.1 eV up, which is the classical barrier to capture without light. Any error in HSE06's gap passes into these energies. Stiff modes rule the phonons' mean energy, so the Huang–Rhys factor is a lower bound. This isn't the light of a transition within Ho's own d or f shells, which wasn't calculated. The hole is taken from its band's edge, though by this method it first traps itself in this crystal, by 1.06 eV, which would lower the zero-phonon line by as much. In our tests in GaN, this method's emission peaks were 0.15 to 0.9 eV too low.", "The 4f electrons of Ho are held in the core, so any band edge, level or trapping that they would bring is left out. At a charge of −1 the extra electrons spread widely from each of the search's usual starting structures that settled in PBEsol, whose conduction band lies too low. A DX centre isn't ruled out.", "By this method an electron also traps itself in the perfect crystal, by 1.22 eV, so no more than the rest of its depth binds it to the defect.", "O₂ is taken as no richer than at 1000 K and 1 bar, and all else is at 0 K. With the Fermi level less than 3.80 eV above the valence-band top its energy is below zero, so it would form until it had pushed the Fermi level back.", "Only the nearest neighbours are listed, so longer bonds may be left out. HSE06 often makes so wide a gap too narrow, by a few tenths of an eV or, in the widest, by over 2 eV, so levels may lie further from one edge or both than is given, and one just inside the true gap may be missed. The edges' error also passes into the formation energies of charged states, and of those with a shallow or localised carrier."]}, "run_times": {"this_property": ["Our DFT code, r²SCAN single point (32 atoms, 3×3×3 k-mesh): 9 s on 4 vCPUs (Intel Xeon 6975P-C).", "Our DFT code, HSE06 single point with band energies (32 atoms, 3×3×3 k-mesh, bands at 1 k-point): 1.8 min on 16 vCPUs (AMD EPYC).", "Our DFT code, r²SCAN single point with band energies (32 atoms, 54 k-points, bands at 4 k-points): 10 s on 16 vCPUs (AMD EPYC).", "Our DFT code, r²SCAN DFPT Γ-point phonons, permittivity and Born charges with their ground state (32 atoms, 3×3×3 k-mesh, further k-points of its own for the field's response): 59 s on 16 vCPUs (AMD EPYC).", "pydefect, finite-size charge corrections, 14 runs: 2 to 4 s each on 4 vCPUs, summing to 39 s.", "Our DFT code, r²SCAN single point, 2 runs (128 atoms, 1 k-point, charged cell): 24 s each on 16 vCPUs (Intel Xeon).", "Our DFT code, r²SCAN single point (128 atoms, 1 k-point): 41 s on 4 vCPUs (Intel Xeon).", "Our DFT code, r²SCAN single point with band energies (32 atoms, 54 k-points, bands at 14 k-points): 19 s on 4 vCPUs (Intel Xeon).", "Its runs, timed or not, include those on the perfect crystal, and any on an element, but not those behind its hull of competing phases."]}}